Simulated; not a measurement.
{"formula": "LaVO2(IO3)4·H2O", "space_group": "P2_1", "property": "band gap", "method": {"name": "HSE06, without phonons or spin–orbit coupling, but for the values that name the coupling", "program": "dft"}, "notes": ["The change that spin–orbit coupling makes to the gap is from HSE06 made self-consistent with it.", "Coordinates of k are in the reciprocal axes of the conventional cell."], "caution": "The crystal's structure or ground state is in some doubt; see the notes after the results.", "values": {"band_gap_eV": 4.4, "gap_type": "direct", "valence_top_at": "zone-boundary point k = (0.5, 0, −0.5)", "conduction_bottom_at": "zone-boundary point k = (0.5, 0, −0.5)", "least_direct_gap_eV": 4.4, "band_gap_with_spin_orbit_eV": 4.39, "least_direct_gap_with_spin_orbit_eV": 4.39}, "structure": {"cell": {"a": 7.077, "b": 14.275, "c": 7.18, "beta": 116.73}, "sites": [["La", "2a", 0.0845, 0.0002, 0.4328], ["V", "2a", 0.4174, 0.3281, 0.2074], ["H", "2a", 0.2599, 0.7278, 0.3958], ["H", "2a", 0.0559, 0.722, 0.1839], ["I", "2a", 0.165, 0.8712, 0.9619], ["I", "2a", 0.2491, 0.2527, 0.6843], ["I", "2a", 0.2565, 0.5522, 0.14], ["I", "2a", 0.4672, 0.0962, 0.2361], ["O", "2a", 0.0445, 0.5964, 0.9036], ["O", "2a", 0.0539, 0.3434, 0.5727], ["O", "2a", 0.0749, 0.1553, 0.5682], ["O", "2a", 0.0947, 0.9718, 0.7897], ["O", "2a", 0.2446, 0.9345, 0.2029], ["O", "2a", 0.2111, 0.7201, 0.2458], ["O", "2a", 0.2298, 0.2462, 0.933], ["O", "2a", 0.2281, 0.43, 0.0288], ["O", "2a", 0.2672, 0.2974, 0.3147], ["O", "2a", 0.2937, 0.5292, 0.6468], ["O", "2a", 0.4066, 0.9012, 0.6294], ["O", "2a", 0.4006, 0.0949, 0.4523], ["O", "2a", 0.406, 0.7142, 0.7051], ["O", "2a", 0.4319, 0.8459, 1.0021], ["O", "2a", 0.4815, 0.5932, 0.109]], "relaxed_in": "r²SCAN", "starting_structure": "a calculated one from the Materials Project"}, "ground_state": {"method": "r²SCAN", "program": "dft", "energy_above_hull_meV_per_atom": 0, "band_gap_eV": 3.19, "band_gap_with_spin_orbit_eV": 3.18, "magnetic_order": "none"}, "notes_on_the_results": {"notes": ["The conduction bands are as low at a point near k = (0.28, 0, −0.17), to within 0.01 eV.", "The remaining notes are on the crystal's structure and ground state.", "The crystal's relaxation moved far from the starting structure."], "on_the_method": {"known_error": "In our tests on 35 oxides of early transition metals to which it gave over 4 eV, HSE06's gap was always wider than the measured one, mostly an edge of absorption, by 1.0 eV on average."}}, "run_times": {"this_property": ["HSE06 single point with band energies, 2 runs (46 atoms, 10 k-points): 32 s (bands at 2 k-points) and 67 s (bands at 7 k-points) on 32 vCPUs (Intel Xeon).", "HSE06+SOC single point with band energies (46 atoms, 10 k-points, bands at 2 k-points): 9.0 min on 32 vCPUs (Intel Xeon).", "Together these used 5.7 vCPU-hours."]}}